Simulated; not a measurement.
{"material": "amorphous SiO₂/largely crystalline HfO₂ with an oxide layer of 75% Ti and 25% Li", "family": "dipole layers between amorphous silica and largely crystalline hafnia", "design": {"dopant": "Li", "codopant": "Ti", "share": 75}, "added_cations_1e14_per_cm2": {"Li": 1.81, "Ti": 5.44}, "method": "Learned potentials made this structure. NEP89 quenched the two films, and PET-MAD relaxed them, and then, with every mass set to 25 u, melted the middle of the stack at 5000 K, held it at 3200 K for 4.5 ps, cooled it to 1400 K in 9 ps and then to 100 K, and relaxed it. r²SCAN at 500 eV (PAW, Γ point, dipole correction) then relaxed it for up to 12 steps, towards 0.12 eV/Å. Atoms tagged 0 stayed where the potentials put them, and those tagged 2 moved as one body. The undoped stacks' and crystalline oxides' values were calculated beforehand in the DFT code, with the same PAW files. A threshold shift is the vacuum step of a blank, which is the same stack with a layer of HfO₂, less this stack's.", "check_against_measurements": "This method missed its check: for six elements, differences between mean shifts were 0.32 V off, where 0.25 was allowed and predicting no change gives 0.44. That supports a large change's direction, and not its size. The other quantities are unchecked. No measured shift was compared for Li. Measured with Ti alone, in other stacks: about +0.25 V for 1 nm of its oxide (Maeng et al., Applied Physics Letters 96, 082905, 2010).", "limits": "There is no silicon channel, gate metal or fixed charge, and the layer was put at the interface by hand. The potentials have no explicit long-range electrostatics. PET-MAD's energies favour large dipoles more than r²SCAN's do, so it probably exaggerates differences between layers. The slab's free faces can set its gap. The melt's height is fixed by an assumed volume for each oxide, which the added thickness mostly repeats.", "note": "This is one small glass. Its step scatters from glass to glass by 0.6 to 1.2 V, depending on the layer, so only the mean of many is a prediction. A state's shares are as the DFT code divides it among the atoms, and another division would give other shares.", "zero_of_the_shifts": "The blank only adds HfO₂ to HfO₂, which should shift nothing, yet its vacuum step lies 0.26 ± 0.05 V from that of the stack with no layer, for an unknown cause. So the zero of these shifts is unsure by about that much, and those from the blank were mostly more negative than the measured ones.", "threshold_shift_of_all_cells_V": {"mean": -0.454, "standard_error": 0.077, "cells": 128, "mean_from_the_stack_with_no_layer": -0.189}, "r2SCAN": {"vacuum_step_hafnia_less_silica_eV": -1.445, "slab_gap_eV": 3.414, "highest_filled_state_shares": {"O": 0.95, "Si": 0.0, "Hf": 0.05, "Ti": 0.0, "Li": 0.0}, "lowest_empty_state_shares": {"O": 0.23, "Si": 0.02, "Hf": 0.01, "Ti": 0.75, "Li": 0.0}, "threshold_shift_V": 0.169, "largest_force_left_eV_per_angstrom": 0.105, "dopants": {"Li": {"effective_coordination_number": 2.71, "oxygen_bond_angstrom": 1.929, "share_of_its_oxygens_on_Si": 0.83, "share_of_its_oxygens_on_Hf": 0.5}, "Ti": {"effective_coordination_number": 4.54, "oxygen_bond_angstrom": 1.886, "share_of_its_oxygens_on_Si": 0.62, "share_of_its_oxygens_on_Hf": 0.5}}, "Si_O_Si_bridges": 38, "oxygens_on_one_Si": 21, "O_O_bonds": 0}, "structure_from_the_learned_potentials": {"cell_angstrom": [10.5, 10.5, 29.0], "elements": "O O O O O O Si O Si Si Si O O O O O Si Si Si O O O O O O Si Si Si O O O Si O O O O Si O O O O Si O O O O Si Si O O Si Si O O Si O O O O O Si Si Si Si O O O Si O O O Si O O Hf O O Hf Hf Hf O O O Hf O O O O Hf O O O Hf O O Hf O O O O Hf O Hf O O Hf O O O O O O Hf Hf Hf O Hf Hf O O O Hf Hf O Hf O O O Hf O Hf O O O O O O O O Hf Hf O O Hf Ti Ti O O O Li Ti Ti O Li Ti O O O O O O Ti O O O", "tags": "010001100100101110101101100111011110100001101111011100001100000110101010222211121121122122122121222111221222211122111111122211121211212121222211111111111111111111111", "positions_angstrom": [[2.609, 7.785, 8.525], [5.665, 5.493, 13.154], [5.663, 5.964, 8.742], [4.306, 8.141, 6.577], [8.296, 1.01, 6.413], [5.697, 7.63, 11.554], [0.301, 8.034, 14.395], [8.242, 5.737, 7.737], [5.286, 4.387, 8.676], [7.587, 3.565, 10.587], [10.488, 8.053, 6.691], [6.395, 3.799, 7.666], [3.846, 2.635, 12.432], [2.153, 3.563, 5.957], [6.033, 3.772, 10.032], [1.23, 9.8, 9.718], [2.685, 3.069, 13.502], [8.825, 5.439, 6.25], [1.275, 8.186, 9.382], [3.838, 4.085, 8.014], [4.833, 1.018, 10.508], [2.087, 4.526, 13.173], [0.274, 1.742, 6.247], [8.174, 5.518, 14.176], [5.762, 0.983, 12.968], [6.728, 1.001, 6.744], [0.624, 3.317, 6.491], [5.888, 10.444, 16.509], [7.716, 7.147, 9.975], [7.549, 2.134, 11.37], [6.477, 1.127, 8.372], [5.78, 0.176, 9.505], [1.543, 2.568, 17.569], [6.815, 9.734, 10.333], [7.759, 4.711, 11.729], [6.797, 8.0, 7.761], [0.146, 3.509, 9.614], [1.538, 8.068, 6.173], [9.853, 0.628, 8.441], [2.889, 5.972, 6.502], [6.051, 10.086, 6.32], [4.757, 6.688, 12.477], [0.671, 2.027, 10.095], [4.785, 4.361, 5.597], [3.323, 0.054, 12.526], [0.881, 4.604, 10.589], [4.402, 1.136, 12.064], [0.134, 0.503, 9.85], [9.567, 6.902, 5.953], [8.974, 3.593, 9.716], [7.169, 1.779, 12.896], [7.069, 8.256, 10.98], [9.976, 4.324, 5.921], [4.895, 9.647, 8.641], [7.15, 6.618, 8.554], [6.222, 2.207, 5.76], [3.523, 10.269, 15.345], [1.212, 7.314, 10.741], [7.487, 4.775, 5.488], [0.604, 3.731, 8.045], [3.409, 4.463, 6.48], [5.507, 8.925, 7.323], [6.265, 3.812, 6.046], [7.12, 4.78, 13.215], [3.493, 6.122, 11.621], [0.049, 7.833, 8.342], [9.668, 0.13, 11.11], [2.859, 7.511, 6.941], [0.394, 6.655, 13.391], [9.984, 9.557, 6.342], [8.283, 0.819, 13.589], [9.77, 0.587, 6.834], [8.893, 3.596, 21.498], [1.9, 8.847, 21.505], [7.143, 10.261, 21.984], [3.643, 1.201, 23.512], [0.13, 9.92, 19.923], [3.26, 1.339, 16.819], [2.123, 3.648, 19.194], [5.395, 2.348, 23.086], [7.269, 6.816, 16.29], [3.848, 7.239, 16.532], [3.649, 8.892, 23.464], [1.983, 10.469, 13.987], [8.475, 7.936, 18.301], [1.896, 6.125, 21.696], [7.146, 6.452, 23.508], [5.562, 4.889, 17.849], [7.145, 5.011, 21.982], [1.896, 3.598, 21.501], [2.202, 5.213, 17.908], [5.398, 3.594, 21.499], [3.644, 10.26, 21.987], [8.988, 4.97, 17.924], [8.895, 8.845, 21.502], [7.264, 6.14, 18.123], [0.146, 6.452, 23.51], [5.394, 0.874, 21.698], [7.145, 1.202, 23.508], [7.468, 10.307, 16.954], [0.308, 5.937, 17.559], [0.268, 4.434, 19.664], [8.894, 2.349, 23.083], [3.646, 3.643, 23.458], [5.801, 7.335, 18.77], [1.897, 7.596, 23.088], [1.896, 0.875, 21.697], [0.144, 1.203, 23.51], [3.647, 6.45, 23.508], [9.294, 8.843, 14.528], [9.991, 3.602, 13.916], [3.756, 4.783, 19.858], [0.145, 10.262, 21.986], [3.646, 5.011, 21.982], [8.284, 8.456, 16.244], [9.847, 9.871, 17.224], [5.517, 3.46, 19.32], [3.998, 6.244, 18.236], [7.129, 2.435, 18.983], [1.347, 0.997, 15.703], [5.442, 1.438, 16.096], [5.396, 7.597, 23.084], [1.895, 2.348, 23.086], [0.144, 8.893, 23.461], [5.183, 9.124, 19.43], [3.582, 10.19, 19.977], [7.014, 10.042, 19.839], [8.895, 0.872, 21.695], [1.888, 9.055, 19.33], [5.394, 8.846, 21.499], [8.842, 9.796, 19.058], [6.881, 3.197, 13.725], [5.396, 6.123, 21.693], [9.684, 1.589, 18.833], [7.143, 8.894, 23.458], [3.228, 2.846, 15.065], [7.145, 3.645, 23.46], [3.475, 7.757, 19.394], [0.142, 3.644, 23.457], [0.145, 5.012, 21.983], [8.896, 7.597, 23.087], [8.896, 6.124, 21.696], [0.879, 7.552, 18.473], [8.842, 3.42, 19.345], [0.531, 2.796, 15.265], [0.286, 0.938, 17.436], [0.492, 4.614, 15.896], [1.755, 8.542, 14.942], [4.818, 10.162, 17.706], [8.258, 1.141, 15.618], [1.676, 5.811, 11.748], [9.215, 9.871, 12.682], [10.171, 7.036, 15.819], [5.195, 2.724, 14.81], [9.984, 5.302, 14.429], [8.136, 8.532, 12.163], [1.987, 0.044, 17.918], [4.195, 7.615, 13.683], [1.452, 1.969, 13.48], [0.496, 9.363, 13.067], [7.22, 4.849, 19.876], [4.056, 8.444, 15.26], [9.704, 2.07, 16.192], [3.898, 2.471, 18.549], [5.883, 9.134, 15.499]]}, "structure_after_r2SCAN": {"cell_angstrom": [10.5, 10.5, 29.0], "elements": "O O O O O O Si O Si Si Si O O O O O Si Si Si O O O O O O Si Si Si O O O Si O O O O Si O O O O Si O O O O Si Si O O Si Si O O Si O O O O O Si Si Si Si O O O Si O O O Si O O Hf O O Hf Hf Hf O O O Hf O O O O Hf O O O Hf O O Hf O O O O Hf O Hf O O Hf O O O O O O Hf Hf Hf O Hf Hf O O O Hf Hf O Hf O O O Hf O Hf O O O O O O O O Hf Hf O O Hf Ti Ti O O O Li Ti Ti O Li Ti O O O O O O Ti O O O", "tags": "010001100100101110101101100111011110100001101111011100001100000110101010222211121121122122122121222111221222211122111111122211121211212121222211111111111111111111111", "positions_angstrom": [[2.609, 7.785, 8.525], [5.642, 5.464, 13.034], [5.663, 5.964, 8.742], [4.306, 8.141, 6.577], [8.296, 1.01, 6.413], [5.597, 7.578, 11.404], [0.245, 7.939, 14.239], [8.242, 5.737, 7.737], [5.286, 4.387, 8.676], [7.562, 3.498, 10.523], [10.488, 8.053, 6.691], [6.395, 3.799, 7.666], [3.771, 2.636, 12.34], [2.153, 3.563, 5.957], [6.0, 3.74, 10.017], [1.224, 9.795, 9.718], [2.599, 3.027, 13.408], [8.825, 5.439, 6.25], [1.277, 8.186, 9.374], [3.838, 4.085, 8.014], [4.792, 1.066, 10.424], [1.991, 4.496, 13.146], [0.274, 1.742, 6.247], [8.151, 5.456, 14.07], [5.673, 0.957, 12.88], [6.728, 1.001, 6.744], [0.624, 3.317, 6.491], [5.741, 10.308, 16.27], [7.72, 7.161, 9.962], [7.502, 2.071, 11.306], [6.477, 1.127, 8.372], [5.764, 0.188, 9.493], [1.409, 2.415, 17.388], [6.774, 9.743, 10.348], [7.762, 4.648, 11.652], [6.797, 8.0, 7.761], [0.105, 3.462, 9.588], [1.538, 8.068, 6.173], [9.853, 0.628, 8.441], [2.889, 5.972, 6.502], [6.051, 10.086, 6.32], [4.688, 6.587, 12.306], [0.652, 2.003, 10.103], [4.785, 4.361, 5.597], [3.24, 0.037, 12.355], [0.789, 4.581, 10.563], [4.327, 1.141, 11.967], [0.115, 0.482, 9.848], [9.567, 6.902, 5.953], [8.939, 3.51, 9.64], [7.089, 1.733, 12.825], [6.994, 8.24, 10.943], [9.976, 4.324, 5.921], [4.895, 9.647, 8.641], [7.15, 6.618, 8.554], [6.222, 2.207, 5.76], [3.405, 10.2, 15.136], [1.232, 7.303, 10.718], [7.487, 4.775, 5.488], [0.604, 3.731, 8.045], [3.409, 4.463, 6.48], [5.507, 8.925, 7.323], [6.265, 3.812, 6.046], [7.082, 4.731, 13.114], [3.481, 5.914, 11.446], [0.049, 7.833, 8.342], [9.598, 0.087, 11.058], [2.859, 7.511, 6.941], [0.34, 6.586, 13.216], [9.984, 9.557, 6.342], [8.181, 0.761, 13.538], [9.77, 0.587, 6.834], [8.767, 3.458, 21.25], [1.774, 8.71, 21.257], [7.017, 10.123, 21.735], [3.517, 1.064, 23.264], [0.017, 9.798, 19.68], [3.139, 1.215, 16.631], [2.006, 3.527, 18.969], [5.269, 2.21, 22.838], [7.126, 6.723, 16.059], [3.738, 7.106, 16.289], [3.523, 8.755, 23.215], [1.887, 10.407, 13.794], [8.337, 7.789, 18.086], [1.77, 5.988, 21.447], [7.02, 6.314, 23.26], [5.435, 4.747, 17.582], [7.019, 4.873, 21.734], [1.77, 3.46, 21.253], [2.087, 5.072, 17.672], [5.272, 3.456, 21.251], [3.518, 10.122, 21.739], [8.836, 4.818, 17.67], [8.769, 8.707, 21.254], [7.133, 6.008, 17.863], [0.02, 6.314, 23.262], [5.268, 0.736, 21.45], [7.019, 1.065, 23.26], [7.31, 10.15, 16.75], [0.183, 5.775, 17.388], [0.142, 4.349, 19.398], [8.768, 2.211, 22.835], [3.52, 3.505, 23.209], [5.667, 7.177, 18.548], [1.771, 7.459, 22.84], [1.77, 0.737, 21.449], [0.018, 1.065, 23.262], [3.521, 6.312, 23.26], [9.26, 8.766, 14.403], [9.873, 3.47, 13.726], [3.646, 4.656, 19.617], [0.019, 10.124, 21.738], [3.52, 4.873, 21.734], [8.167, 8.342, 16.049], [9.711, 9.737, 17.033], [5.398, 3.341, 19.072], [3.878, 6.11, 17.981], [7.002, 2.316, 18.737], [1.179, 0.876, 15.5], [5.348, 1.33, 15.917], [5.27, 7.46, 22.836], [1.769, 2.21, 22.838], [0.018, 8.756, 23.213], [5.056, 8.977, 19.185], [3.459, 10.052, 19.728], [6.876, 9.904, 19.602], [8.769, 0.734, 21.447], [1.763, 8.912, 19.093], [5.268, 8.708, 21.251], [8.711, 9.655, 18.859], [6.811, 3.161, 13.637], [5.27, 5.985, 21.445], [9.54, 1.454, 18.638], [7.017, 8.756, 23.21], [3.136, 2.748, 14.958], [7.019, 3.507, 23.212], [3.35, 7.625, 19.133], [0.016, 3.507, 23.209], [0.019, 4.875, 21.735], [8.77, 7.46, 22.838], [8.77, 5.986, 21.448], [0.742, 7.403, 18.269], [8.706, 3.292, 19.096], [0.371, 2.664, 15.084], [0.158, 0.798, 17.249], [0.375, 4.467, 15.717], [1.703, 8.448, 14.773], [4.668, 10.001, 17.458], [8.026, 1.123, 15.553], [1.643, 5.762, 11.67], [9.116, 9.821, 12.623], [10.126, 6.909, 15.627], [5.109, 2.729, 14.749], [9.957, 5.189, 14.226], [8.006, 8.481, 12.178], [1.856, -0.1, 17.685], [4.013, 7.505, 13.458], [1.379, 1.92, 13.324], [0.418, 9.274, 12.921], [7.088, 4.717, 19.634], [3.89, 8.34, 15.037], [9.55, 1.964, 16.043], [3.774, 2.346, 18.33], [5.716, 9.024, 15.241]]}, "run_times": ["melt and quench of 2 cells with the learned potential PET-MAD, 64 runs (165 atoms): 2,270 to 5,485 s each on 4 vCPUs (AMD EPYC, Intel Xeon).", "r²SCAN relaxation, 128 runs (165 atoms): 124 to 843 s each on 16 vCPUs (AMD EPYC, Intel Xeon).", "HSE06 single point, 4 runs (165 atoms): 485 to 1,230 s each on 16 vCPUs (AMD EPYC, Intel Xeon)."]}